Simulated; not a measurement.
{"formula": "Ca4AuN2", "space_group": "Cmcm", "property": "Mössbauer parameters", "of": {"nucleus": "197Au"}, "method": {"name": "r²SCAN", "program": "dft", "known_error": "Those of linear gold(I) were 11 to 38% too small, and those of square-planar gold(III) up to 1.9 mm/s off, most of all where the measured one is near zero."}, "notes": ["Spin–orbit coupling is left out, which can move the gradients at and beside Au. In our tests it moved some heavy elements' by next to nothing, and Bi's in Bi₂Se₃ by over half.", "The line was fitted to shifts from −1.47 to +2.45 mm/s, so one outside that range may be further off."], "structure": {"cell": {"a": 3.683, "b": 12.137, "c": 12.665}, "sites": [["Ca", "4a", 0, 0, 0], ["Ca", "4c", 0, 0.4249, 0.25], ["Ca", "8f", 0, 0.2583, 0.5971], ["Au", "4c", 0, 0.1188, 0.25], ["N", "8f", 0, 0.3642, 0.066]], "relaxed_in": "r²SCAN", "starting_structure": "a calculated one from the Alexandria database"}, "values": {"sites": {"Au": {"isomer_shift_mm_per_s": null, "quadrupole_splitting_mm_per_s": 2.32, "Vzz_1e21_V_per_m2": 19.9, "asymmetry": 0.79, "Vzz_axis": "along c"}}}, "ground_state": {"method": "r²SCAN", "program": "dft", "energy_above_hull_meV_per_atom": 83, "magnetic_order": "none"}, "notes_on_the_results": {"notes": ["The parameters are for atoms at rest. Velocities are for the γ ray of 77.3 keV. The splitting has the sign of eQVzz, for the ground level's tabulated quadrupole moment Q of +547 mb (Stone, IAEA, INDC(NDS)-0833, 2021).", "At Au the isomer shift comes out as +8.05 mm/s.", "By Löwdin's projections in the DFT code, Au's d orbitals hold 9.73 electrons, and dxy + dx²−y² − (dxz + dyz)/2 − dz² is −0.01, with z along the axis of Vzz. These counts move charge from anions to cations, so they compare only between sites with like neighbours, and to about 0.03 electron. A positive imbalance makes Vzz more positive, but uneven p orbitals, which aren't counted, often outweigh it.", "The isomer shift is against a source in Pt, from the density at the nucleus by a straight line that is fitted to the measured shifts of 12 sites. It misses those by nearly a fifth of their range, so the shift isn't given as a value."]}, "run_times": {"this_property": ["r²SCAN single point with electric field gradients (14 atoms, 648 k-points): 2.9 min on 4 vCPUs (Intel Xeon).", "r²SCAN single point with electric field gradients on a coarser k-mesh as a check (14 atoms, 324 k-points): 61 s on 4 vCPUs (Intel Xeon).", "r²SCAN single point (14 atoms, 324 k-points): 18 s on 16 vCPUs (AMD EPYC).", "Together these used 20 vCPU-minutes."]}}